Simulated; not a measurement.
{"material": "amorphous Zr₆₀Hf₃₂La₈ oxide", "family": "amorphous high-κ oxides", "design": {"base": "Zr", "second": "Hf", "second_percent": 32, "third": "La", "third_percent": 8, "fourth": null, "fourth_percent": 0, "nitrogen": 0}, "nominal_atomic_percent": {"Hf": 10.81, "La": 2.7, "O": 66.22, "Zr": 20.27}, "method": "One cell of this glass, which learned potentials quenched from the melt and DFT then relaxed. One cell's values scatter about the glass's. Springs kept the hot anions from pairing. So fast a quench leaves more disorder than a real glass has, and the composition may really crystallise or unmix. VASP then calculated the cells in r²SCAN+rVV10 at one k-point, without spin. A cell counts as relaxed if no force is over 0.15 eV/Å. A learned potential proposes how the ions follow a strain or a field, and directions in which it slides are pinned. That can leave one cell's modulus a fifth too high. The moduli are Voigt's averages, an upper bound. Neighbours are counted within 1.32 times the cation's usual distance to its three nearest anions, and their means are over the cations. The mean bond length averages each kind of bond's median. The formation energy is from the elements' crystals and molecules, whose runs had their own cutoff and k-meshes, with no correction. The electrons' responses are plain r²SCAN's. The spectrum is of independent electrons on a finer mesh, with the empty bands raised by HSE06's shift. Tauc's line is fitted where α is 30,000 to 200,000 per cm, and no gap is given where it ends well below the cells' lowest transitions. The index is at 633 nm, from ε∞ in a finite field, with that spectrum's dispersion.", "check_against_measurements": {"summary": "Against measurements on dense films and bulk glasses of oxides and oxynitrides, this method's mean error, and its root-mean-square error in a change, were: density 1% low and 5% (45 cases); Young's modulus 18% low and 21% (29 cases); index 1% high and 3% (34 cases); dielectric constant κ 3% low and 37% (76 cases); Tauc gap 13% low and 23% (31 cases, and 1 with no value). Over amorphous materials of all sorts, they were 1% high and 2% for 50 bond lengths, and 1% high and 13% for 53 coordination numbers. No formation energy or thermal conductivity was compared.", "properties": {"density": {"bar": "met", "least_change_taken_as_resolved": "12%"}, "Young's modulus": {"bar": "missed, with an error in a change of 21% (23% among films), against a bar of 11% and 64% for predicting no change", "least_change_taken_as_resolved": "26%"}, "refractive index": {"bar": "missed, with an error in a change of 4.1% among films, against a bar of 3.5% and 19% for predicting no change", "least_change_taken_as_resolved": "7%"}, "dielectric constant κ": {"bar": "missed, with an error in a change of 37% (45% among films), against a bar of 15% and 90% for predicting no change", "least_change_taken_as_resolved": "57%"}, "Tauc gap": {"bar": "missed, with an error in a change of 23%, against a bar of 9% and 39% for predicting no change", "least_change_taken_as_resolved": "26%"}, "mean bond length": {"bar": "missed, with an error in a change of 2.7% among films, against a bar of 2% and 22% for predicting no change", "least_change_taken_as_resolved": "4%"}, "mean coordination number": {"bar": "missed, with an error in a change of 13% (15% among films), against a bar of 10% and 69% for predicting no change", "least_change_taken_as_resolved": "17%"}}}, "known_limit": "In the comparison with measurements, five of nine films with much La or Zr had a calculated κ of 1.6 to 1.8 times the measured one, though two of LaLuO₃ had a third too little. So a rise in κ that comes from adding either may not be real.", "atoms_in_the_cell": {"Hf": 10, "La": 4, "O": 66, "Zr": 20}, "density_g_per_cm3": 6.792, "youngs_modulus_gpa": 131.836, "mean_coordination": 6.529, "mean_bond_length_angstrom": 2.167, "formation_energy_ev_per_atom": -3.715, "static_dielectric_constant": 22.277, "refractive_index": 2.145, "tauc_gap_ev": 5.393, "bulk_modulus_gpa": 126.17, "shear_modulus_gpa": 49.718, "electronic_dielectric_constant": 4.457, "hse06_gap_between_levels_at_gamma_ev": 5.102, "failures": [], "structure_from_the_learned_potential": {"cubic_cell_side_angstrom": 10.856, "positions_angstrom": {"Hf": [[6.081, 9.477, 7.019], [2.168, 6.114, 4.953], [4.537, 4.044, 6.247], [2.746, 9.097, 6.184], [5.531, 9.414, 10.343], [4.026, 1.014, 8.58], [7.832, 5.077, 6.861], [3.328, 7.794, 2.085], [4.197, 3.897, 10.344], [9.396, 4.851, 9.7]], "La": [[7.377, 1.987, 8.623], [1.927, 8.688, 9.824], [6.497, 5.908, 1.301], [0.138, 3.247, 5.504]], "O": [[8.905, 3.764, 7.98], [7.156, 8.522, 0.554], [4.269, 8.446, 7.576], [8.558, 0.105, 9.427], [5.645, 0.054, 0.799], [7.749, 10.722, 6.731], [8.35, 0.831, 1.097], [9.591, 8.348, 8.271], [0.746, 5.637, 6.452], [6.793, 2.585, 2.233], [0.12, 5.863, 9.017], [0.265, 10.478, 9.197], [6.761, 8.271, 5.655], [2.682, 5.984, 2.937], [6.479, 8.241, 8.835], [3.314, 5.857, 6.62], [10.254, 9.845, 2.918], [2.894, 6.665, 9.129], [8.042, 3.446, 10.528], [5.241, 7.464, 2.577], [3.66, 10.463, 10.209], [5.745, 10.77, 8.658], [0.304, 5.229, 3.922], [3.986, 4.322, 8.275], [8.734, 4.106, 5.169], [2.684, 9.651, 2.372], [2.551, 1.973, 9.566], [3.72, 7.707, 4.762], [8.312, 4.423, 2.726], [7.722, 7.096, 3.198], [1.423, 8.402, 7.586], [7.775, 9.82, 3.256], [2.158, 10.61, 4.906], [2.605, 1.624, 3.246], [4.633, 10.277, 5.87], [10.313, 1.181, 6.995], [4.208, 8.14, 0.261], [6.562, 3.398, 6.423], [10.176, 6.987, 2.464], [4.906, 2.782, 4.317], [8.657, 6.328, 0.177], [10.546, 1.821, 1.686], [1.214, 7.896, 5.156], [8.969, 6.522, 5.862], [4.865, 0.335, 3.16], [5.47, 5.538, 10.014], [4.585, 4.616, 1.449], [2.819, 4.067, 4.877], [2.169, 4.351, 10.343], [1.696, 7.249, 0.922], [9.75, 9.02, 0.247], [5.893, 5.124, 4.256], [3.518, 2.415, 1.026], [8.15, 6.099, 8.594], [7.668, 1.352, 4.306], [1.465, 0.449, 0.913], [10.444, 4.325, 0.667], [1.29, 3.248, 7.476], [10.556, 1.177, 4.338], [5.282, 2.375, 9.565], [5.876, 5.817, 6.782], [4.121, 2.049, 6.725], [10.695, 2.072, 9.933], [9.93, 9.361, 5.878], [2.482, 0.036, 7.626], [1.603, 3.798, 2.16]], "Zr": [[3.879, 0.99, 4.85], [3.479, 3.688, 2.865], [1.018, 1.393, 8.303], [6.768, 0.555, 2.437], [9.524, 10.317, 7.748], [10.683, 7.507, 6.678], [1.305, 2.67, 0.46], [8.338, 7.834, 9.768], [9.185, 5.851, 3.931], [1.031, 0.213, 3.115], [5.713, 7.124, 4.495], [8.857, 8.503, 2.04], [8.8, 2.899, 1.401], [4.73, 6.527, 8.357], [9.052, 10.698, 4.647], [1.862, 5.133, 8.259], [3.629, 0.404, 1.363], [0.794, 5.685, 1.793], [10.087, 0.238, 0.098], [6.993, 3.295, 4.209]]}}, "structure_relaxed_by_dft": {"cubic_cell_side_angstrom": 10.848, "positions_angstrom": {"Hf": [[6.081, 9.48, 7.018], [2.17, 6.105, 4.948], [4.527, 4.038, 6.252], [2.745, 9.087, 6.177], [5.534, 9.415, 10.329], [4.027, 1.022, 8.575], [7.821, 5.079, 6.859], [3.329, 7.788, 2.087], [4.184, 3.89, 10.331], [9.381, 4.851, 9.696]], "La": [[7.386, 1.981, 8.604], [1.929, 8.681, 9.832], [6.491, 5.875, 1.306], [0.121, 3.24, 5.518]], "O": [[8.919, 3.775, 7.965], [7.152, 8.536, 0.547], [4.257, 8.465, 7.588], [8.544, 0.059, 9.423], [5.638, 0.06, 0.794], [7.755, 10.726, 6.717], [8.346, 0.831, 1.095], [9.603, 8.329, 8.274], [0.758, 5.628, 6.454], [6.779, 2.582, 2.226], [0.114, 5.856, 9.009], [0.27, 10.468, 9.19], [6.771, 8.284, 5.653], [2.678, 5.977, 2.93], [6.471, 8.243, 8.813], [3.319, 5.854, 6.619], [10.245, 9.839, 2.906], [2.887, 6.665, 9.112], [8.032, 3.449, 10.519], [5.235, 7.432, 2.577], [3.659, 10.464, 10.187], [5.752, 10.776, 8.647], [0.309, 5.227, 3.923], [3.977, 4.327, 8.277], [8.709, 4.098, 5.16], [2.686, 9.649, 2.361], [2.558, 1.996, 9.557], [3.721, 7.701, 4.759], [8.299, 4.423, 2.707], [7.717, 7.092, 3.212], [1.419, 8.41, 7.579], [7.758, 9.803, 3.257], [2.156, 10.596, 4.894], [2.604, 1.635, 3.244], [4.638, 10.273, 5.864], [10.301, 1.187, 7.007], [4.207, 8.151, 0.27], [6.548, 3.404, 6.442], [10.171, 6.975, 2.452], [4.905, 2.78, 4.321], [8.648, 6.332, 0.183], [10.551, 1.805, 1.71], [1.216, 7.888, 5.154], [8.976, 6.5, 5.86], [4.859, 0.337, 3.156], [5.455, 5.538, 10.008], [4.568, 4.602, 1.444], [2.821, 4.067, 4.88], [2.156, 4.361, 10.35], [1.698, 7.251, 0.926], [9.761, 9.005, 0.246], [5.894, 5.116, 4.245], [3.508, 2.407, 1.016], [8.124, 6.098, 8.592], [7.664, 1.353, 4.294], [1.458, 0.442, 0.894], [10.427, 4.31, 0.663], [1.307, 3.235, 7.46], [10.548, 1.163, 4.358], [5.289, 2.387, 9.534], [5.872, 5.837, 6.755], [4.115, 2.053, 6.723], [10.673, 2.062, 9.934], [9.915, 9.341, 5.883], [2.478, 0.056, 7.608], [1.596, 3.791, 2.162]], "Zr": [[3.869, 0.988, 4.852], [3.469, 3.675, 2.866], [1.019, 1.391, 8.307], [6.762, 0.546, 2.427], [9.53, 10.298, 7.742], [10.678, 7.497, 6.674], [1.302, 2.663, 0.467], [8.33, 7.84, 9.757], [9.179, 5.836, 3.919], [1.02, 0.224, 3.111], [5.729, 7.116, 4.499], [8.857, 8.489, 2.037], [8.795, 2.889, 1.397], [4.728, 6.536, 8.348], [9.025, 10.684, 4.655], [1.861, 5.124, 8.251], [3.625, 0.397, 1.357], [0.799, 5.674, 1.782], [10.088, 0.222, 0.108], [6.977, 3.288, 4.195]]}}, "run_times": ["melt and quench on the learned potential PET-MAD-S 1.6 (with VASP's single points, to correct its pressure), 6 runs (98 to 100 atoms): 6,180 to 14,015 s each on 4 vCPUs (AMD EPYC).", "r²SCAN+rVV10 relaxation in VASP, 6 runs (98 to 100 atoms): 254 to 1,687 s each on 16 vCPUs (AMD EPYC, Intel Xeon).", "r²SCAN response to a field in VASP, 4 runs (98 to 100 atoms): 2,160 to 3,962 s each on 16 vCPUs (AMD EPYC, Intel Xeon).", "r²SCAN+rVV10 force constants in VASP, 4 runs (98 to 100 atoms): 517 to 996 s each on 16 vCPUs (AMD EPYC, Intel Xeon).", "r²SCAN+rVV10 elastic constants in VASP, 6 runs (98 to 100 atoms): 966 to 2,008 s each on 16 vCPUs (AMD EPYC, Intel Xeon).", "HSE06 levels in VASP, 4 runs (98 to 100 atoms): 365 to 554 s each on 16 vCPUs (AMD EPYC, Intel Xeon).", "r²SCAN optical spectrum in VASP, 4 runs (98 to 100 atoms): 694 to 1,266 s each on 16 vCPUs (AMD EPYC, Intel Xeon)."]}